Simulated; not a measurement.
{"formula": "TaO2", "space_group": "P4_2/mnm", "property": "lattice thermal conductivity", "of": {"temperature_K": 300}, "method": {"name": "harmonic phonons by finite displacements in r²SCAN", "program": "Our DFT code for the forces and phonopy 4.13 for the interpolation, with our own scripts for the force constants and sums", "known_error": "In our tests of r²SCAN, 11 of 136 crystals with a measured structure had an imaginary mode, and in 7 crystals whose lowest mode was at 20i to 73i cm⁻¹, VASP's lay within 9 cm⁻¹ of it."}, "notes": ["The electrons are smeared by 0.15 eV, which weakens any anomaly that comes from the Fermi surface.", "In a metal an imaginary mode can depend on the functional: in our test on a compound without moments, one of about 70i cm⁻¹ in r²SCAN was a real 75 in PBEsol.", "The k-points can move a metal's low modes far: in our tests a denser mesh raised one by half in one metal, and made a large imaginary one real in another.", "The values leave out spin–orbit coupling.", "The remaining notes are on the crystal's structure and ground state.", "A real form can lie above another if it is made at high pressure or temperature. DFT can also misrank two forms, as r²SCAN puts rutile above anatase, and hcp Co above bcc."], "caution": "Some of these results are doubtful; see the notes after them.", "structure": {"cell": {"a": 4.964, "c": 2.852}, "sites": [["Ta", "2a", 0, 0, 0], ["O", "4f", 0.285, 0.285, 0]], "relaxed_in": "r²SCAN", "starting_structure": "a calculated one from the Materials Project"}, "values": {"conductivity_W_per_m_K": null}, "ground_state": {"method": "r²SCAN", "program": "our DFT code", "energy_above_hull_meV_per_atom": 84, "magnetic_order": "none"}, "notes_on_the_results": {"notes": ["No conductivity was calculated, since the Boltzmann equation needs every phonon to be real.", "The imaginary modes weren't calculated again with more k-points, although too few can make one where the bands are steep.", "There are imaginary modes at 1 of the 7 wavevectors that were calculated. The lowest calculated mode is 91i cm⁻¹ at R. It has 92% of its kinetic energy on Ta. Ta moves furthest. So the crystal, as calculated, would distort at 0 K, unless zero-point motion prevents it. Heat can make such a structure stable, which harmonic phonons can't show.", "The remaining notes are on the crystal's structure and ground state.", "Another structure of this formula, in space group I4_1/a, lies 45 meV per atom below the crystal."]}, "run_times": {"this_property": ["Our DFT code, r²SCAN single point (6 atoms, 1,536 k-points): 7 s on 4 vCPUs (AMD EPYC).", "Our DFT code, r²SCAN single point, 22 runs: from 13 s (6 atoms, 1,536 k-points) to 63 s (24 atoms, 384 k-points) on 16 vCPUs, summing to 12 min.", "phonopy, phonon spectrum and thermal properties from given force constants (6 atoms): 1 s on 4 vCPUs (AMD EPYC).", "phonopy, phonon density of states from given force constants (6 atoms): 1 s on 4 vCPUs (AMD EPYC).", "Together these used 3.1 vCPU-hours."]}}